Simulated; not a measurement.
{"formula": "Ba5Ga5Pb", "space_group": "P-6m2", "property": "Bader charges", "method": {"name": "r²SCAN, with Bader's analysis of the density", "program": "our DFT code", "known_error": "In our tests on over 100 crystals, our DFT code's and VASP's mean charges of an element differed by 0.01 e in the median, and by about 0.3 e at most, in perchlorates, where our DFT code's match a calculation with all the electrons."}, "notes": ["Sites are numbered by element in the order of the structure's list, and are given only where an element's atoms differ by 0.05 e or more.", "A Bader charge is not an oxidation state: in a salt it's usually smaller, and in an alloy it also counts how the atoms share the space.", "Our own script averages the atoms' charges, and gives any maximum of the density on a bond between two like atoms of a non-metal or metalloid to those atoms.", "Electrons between the atoms, as in an electride, count as an atom's unless the density has a maximum there.", "The values leave out spin–orbit coupling."], "structure": {"cell": {"a": 6.01, "c": 11.031}, "sites": [["Ba", "1a", 0, 0, 0], ["Ba", "2h", "1/3", "2/3", 0.3318], ["Ba", "2i", "2/3", "1/3", 0.2058], ["Ga", "2g", 0, 0, 0.329], ["Ga", "3k", 0.8191, 0.1809, 0.5], ["Pb", "1c", "1/3", "2/3", 0]], "relaxed_in": "r²SCAN", "starting_structure": "a calculated one from the Materials Project"}, "values": {"mean_charges_e": {"Ba": 1.09, "Ga": -0.67, "Pb": -2.1}, "charges_of_unlike_sites_e": {"Ga1": -0.86, "Ga2": -0.54}, "mean_basin_volumes_Å3": {"Ba": 30.5, "Ga": 26.5, "Pb": 59.8}}, "ground_state": {"method": "r²SCAN", "program": "our DFT code", "energy_above_hull_meV_per_atom": 9, "magnetic_order": "none"}, "run_times": {"this_property": ["Our DFT code, r²SCAN single point with Bader charges (11 atoms, 320 k-points): 36 s on 4 vCPUs (AMD EPYC)."]}}